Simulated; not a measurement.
{"formula": "Y5BiTe5", "space_group": "C2/m", "property": "surface energy and work function", "of": {"face": "(0 0 1)", "terminations": ["Te, with YTe at 1.34 Å beneath it as cut", "YTe, with YTe at 1.36 Å and YBi at 2.77 Å beneath it as cut"]}, "method": {"name": "r²SCAN+rVV10 on a slab", "program": "dft", "known_error": "In our r²SCAN tests, work functions were 0.2 eV too low on average and up to 0.7 (37 faces of 16 crystals), and five elements' mean surface energies within 21% of measurement; compounds' are untested."}, "notes": ["The surface stress is rough: in our test on one face of a metal, it went from 0.8 to 1.9 N/m with the mesh and the thickness.", "The cut breaks 9.5 Y–Te (3.02 to 3.07 Å) bonds per nm², for the two new faces together.", "The slab's two sides differ, so its energy and stress are their means, and any pair of numbers is in the order of the terminations.", "The slab is bare and stoichiometric. A learned potential (PET-OMat) chose its cut and starting positions, from which r²SCAN+rVV10 relaxed it, with its middle held. A reconstruction may have been missed, and no other thickness was tried.", "The values leave out spin–orbit coupling."], "values": {"mean_surface_energy_J_per_m2": 0.78, "work_function_eV": [4.71, 2.73], "mean_tensile_surface_stress_averaged_over_directions_N_per_m": 0.5, "outer_atoms_move_out_from_slab_middle_A": [{"Te": 0.04}, {"Y": -0.3, "Te": 0.13}]}, "structure": {"cell": {"a": 13.718, "b": 6.167, "c": 8.665, "beta": 108.27}, "sites": [["Y", "2a", 0, 0, 0], ["Y", "4i", 0.3347, 0, 0.1717], ["Y", "4i", 0.3351, 0, 0.6639], ["Bi", "2b", 0, 0.5, 0], ["Te", "2d", 0, 0.5, 0.5], ["Te", "4i", 0.1629, 0, 0.3372], ["Te", "4i", 0.1663, 0, 0.83]], "relaxed_in": "r²SCAN+rVV10", "starting_structure": "a calculated one from the Alexandria database", "slab": {"atoms": 22, "thickness_A": 16.5, "surface_cell": {"a": 6.17, "b": 7.52, "gamma": 114.2}}}, "ground_state": {"method": "r²SCAN+rVV10", "program": "dft", "energy_above_hull_meV_per_atom": 8, "magnetic_order": "none"}, "notes_on_the_results": {"notes": ["Another cut of this face gives 0.74 J/m²."]}, "run_times": {"this_property": ["The learned potential PET-OMat, first guess at the structure, which DFT may not use (11 atoms): 8 s on 4 vCPUs (AMD EPYC).", "The learned potential PET-OMat, screening and relaxations of candidate slabs, 3 runs (at most 112 atoms): from 39 s (1 face) to 3.3 min (15 faces) on 16 vCPUs, summing to 4.9 min.", "r²SCAN+rVV10 relaxation in a fixed cell, 4 runs (cell with vacuum): from 42 s (44 atoms, 15 k-points, 4 steps) to 73 s (44 atoms, 20 k-points, 4 steps) on 16 vCPUs (AMD EPYC), summing to 4.0 min.", "r²SCAN+rVV10 single point, 8 runs: from 33 s (22 atoms, 81 k-points, cell with vacuum) to 1.8 min (44 atoms, 40 k-points, cell with vacuum) on 16 vCPUs, summing to 8.3 min.", "Together these used 4.6 vCPU-hours.", "These runs were for 4 cuts of its faces together."]}}